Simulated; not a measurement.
{"formula": "CaFeTaO5", "space_group": "C2/c", "property": "electronic permittivity and Born charges", "method": {"name": "HSE06 perturbation theory, with the ions held, on the structure from r²SCAN+U (U = 2.5 eV on Fe), in its magnetic order", "program": "dft", "known_error": "In our tests of HSE06 on 15 magnetic insulators, beside four in which it gave no value or didn't finish, the electronic permittivity was typically 6% from the measured one, and no crystal's mean error was much over 10%, except in two compounds of Eu, whose values were 20 and 51% too high."}, "notes": ["The indices and the reflectance, at normal incidence, hold well below the gap and above the vibrations, and the polarisability is by Clausius and Mossotti's relation. A single permittivity is a mean over directions, and the single index and the reflectance follow from the mean electronic permittivity. The principal indices are listed lowest first, and the birefringence is their spread.", "Tensors have x along a and y in the plane of a and b, and a Born tensor is that of the atom at its site's listed position, with a row for each direction of the field. An element's sites are numbered in the structure's order.", "The structure's stability wasn't tested in HSE06.", "The values leave out spin–orbit coupling.", "The remaining notes are on the crystal's structure and ground state.", "In our tests on oxides, the gap in r²SCAN with a U missed measured ones by 0.5 eV on average, and was about as often too wide as too narrow.", "r²SCAN+U can choose the wrong magnetic order, or give one to a crystal that really has none."], "structure": {"cell": {"a": 6.805, "b": 9.145, "c": 7.462, "beta": 114.26}, "sites": [["Ca", "4e", 0, 0.328, 0.25], ["Fe", "4e", 0, 0.6836, 0.25], ["Ta", "4a", 0, 0, 0], ["O", "4e", 0, 0.0694, 0.25], ["O", "8f", 0.1046, 0.2008, 0.6013], ["O", "8f", 0.1944, 0.4492, 0.9184]], "relaxed_in": "r²SCAN+U (U = 2.5 eV on Fe)", "starting_structure": "a calculated one from the Open Quantum Materials Database"}, "values": {"electronic_permittivity": 4.12, "refractive_index": 2.03, "principal_refractive_indices": [1.983, 2.052, 2.057], "birefringence": 0.073, "reflectance_below_the_gap": 0.116, "electronic_polarisability_Å3_per_formula_unit": 12.9, "electronic_permittivity_tensor": [[4.02, 0, 0.13], [0, 4.23, 0], [0.13, 0, 4.12]], "born_charges_e": [{"site": "Ca", "mean": 2.48, "tensor": [[2.54, 0, 0.19], [0, 2.68, 0], [0.17, 0, 2.22]]}, {"site": "Fe", "mean": 3.19, "tensor": [[2.84, 0, 0.6], [0, 3.69, 0], [-0.2, 0, 3.05]]}, {"site": "Ta", "mean": 7.29, "tensor": [[7.28, 0.38, -0.7], [0.87, 6.73, -0.08], [0.62, 0.32, 7.85]]}, {"site": "O1", "mean": -2.97, "tensor": [[-2.01, 0, 1.62], [0, -1.98, 0], [1.59, 0, -4.9]]}, {"site": "O2", "mean": -2.42, "tensor": [[-1.85, 0.34, 0.27], [0.15, -3.34, -0.99], [0.12, -1.03, -2.08]]}, {"site": "O3", "mean": -2.57, "tensor": [[-3.47, -0.93, -1.13], [-1.18, -2.23, -0.63], [-1.21, -0.57, -2.03]]}]}, "ground_state": {"method": "r²SCAN+U", "program": "dft", "energy_above_hull_meV_per_atom": 47, "magnetic_order": "antiferromagnetic"}, "run_times": {"this_property": ["HSE06 single point (32 atoms, 8 k-points, spin-polarised): 54 s on 16 vCPUs (AMD EPYC).", "HSE06 DFPT permittivity and Born charges with their ground state (32 atoms, 8 k-points, further k-points of its own for the field's response, spin-polarised): 8.1 min on 32 vCPUs (AMD EPYC).", "Together these used 4.5 vCPU-hours."]}}